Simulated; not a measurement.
{"formula": "V2O5", "space_group": "C2/m", "property": "phonon spectrum", "method": {"name": "harmonic phonons by finite displacements in r²SCAN+rVV10", "program": "The DFT code for the forces and phonopy 4.13 for the interpolation, with our own scripts for the force constants and sums", "known_error": "In our tests of r²SCAN on insulators without moments, the highest optical frequency at Γ, without any longitudinal shift, was typically 1.3% from the measured one (91 crystals) and the entropy at 298 K 1.2% (62), with nine in ten within about 6 and 4%, but one soft polar mode was 30% too low."}, "notes": ["The force constants are from frozen waves at 14 distinct wavevectors, on a superlattice that is at least 11 Å across. One further wave was calculated apart, and the interpolation doesn't use it.", "The LO–TO splitting is from Born charges and ε∞ found by perturbation theory with r²SCAN.", "The optical frequencies at Γ are without the shift of the longitudinal modes.", "The sums over the modes are given whether or not the crystal survives to each temperature, and leave out anharmonicity and thermal expansion.", "An instability between the calculated wavevectors could be missed, as could a weak one to a uniform strain.", "The Debye temperature is that of a Debye spectrum with the same mean frequency, and can lie far from the usual one, which rests on the sound waves.", "A negative frequency is an imaginary one.", "Wavevectors q are in the reciprocal axes of the conventional cell.", "The remaining notes are on the crystal's structure and ground state.", "The gap in r²SCAN+rVV10 is typically 20 to 30% too narrow, by our tests."], "caution": "Some of these results are doubtful; see the notes after them.", "structure": {"cell": {"a": 11.509, "b": 3.539, "c": 4.241, "beta": 90.38}, "sites": [["V", "4i", 0.1483, 0, 0.1091], ["O", "2a", 0, 0, 0], ["O", "4i", 0.1467, 0, 0.4811], ["O", "4i", 0.3186, 0, 0.9988]], "relaxed_in": "r²SCAN+rVV10", "starting_structure": "a calculated one from the Materials Project"}, "values": {"has_imaginary_modes": false, "highest_frequency_cm-1": 1103, "optical_frequencies_at_gamma_cm-1": [156, 183, 199, 219, 268, 289, 296, 338, 344, 356, 434, 480, 503, 535, 707, 818, 1014, 1035], "highest_longitudinal_frequency_at_gamma_cm-1": 1100, "frequencies_at_zone_boundary_cm-1": {"q = (1, 0, 0)": [66, 84, 107, 158, 204, 233, 242, 252, 284, 291, 311, 326, 409, 450, 499, 507, 640, 706, 1000, 1018, 1039], "q = (1, 0, 1/2)": [69, 99, 116, 152, 161, 233, 256, 267, 278, 284, 296, 316, 401, 450, 496, 502, 592, 701, 860, 1082, 1091], "q = (0, 0, 1/2)": [82, 92, 94, 128, 159, 188, 229, 251, 285, 285, 330, 334, 392, 413, 474, 499, 528, 703, 823, 1085, 1097], "q = (1/2, 1/2, 1/2)": [84, 94, 96, 175, 183, 206, 212, 259, 359, 362, 386, 398, 425, 430, 477, 506, 589, 778, 867, 1065, 1066], "q = (1/2, 1/2, 0)": [118, 148, 159, 179, 208, 241, 255, 259, 335, 338, 364, 404, 423, 429, 493, 517, 593, 815, 890, 1018, 1019]}, "dispersion_cm-1": {"(ζ, 0, 0)": {"ζ = 0": [0, 0, 0, 156, 183, 202, 219, 268, 289, 296, 338, 354, 400, 480, 503, 535, 601, 707, 999, 1030, 1035], "ζ = 1/4*": [25, 26, 56, 156, 180, 207, 221, 265, 289, 295, 332, 361, 397, 476, 502, 529, 609, 707, 999, 1027, 1037], "ζ = 1/2": [48, 50, 99, 157, 180, 218, 225, 258, 287, 293, 325, 359, 394, 466, 501, 518, 624, 707, 999, 1022, 1038], "ζ = 3/4*": [62, 72, 112, 158, 195, 230, 234, 250, 285, 292, 320, 337, 404, 456, 500, 510, 635, 706, 1000, 1019, 1039], "ζ = 1": [66, 84, 107, 158, 204, 233, 242, 252, 284, 291, 311, 326, 409, 450, 499, 507, 640, 706, 1000, 1018, 1039]}, "(0, ζ, 0)": {"ζ = 0": [0, 0, 0, 156, 183, 199, 226, 268, 296, 323, 338, 344, 356, 434, 480, 535, 707, 818, 855, 1014, 1035], "ζ = 1/4*": [87, 89, 156, 193, 202, 232, 234, 266, 311, 331, 355, 366, 384, 419, 500, 513, 643, 844, 865, 1016, 1028], "ζ = 1/2": [123, 149, 156, 180, 205, 240, 255, 259, 333, 342, 362, 406, 410, 449, 478, 524, 592, 815, 889, 1018, 1019], "ζ = 3/4*": [111, 118, 142, 181, 204, 219, 250, 256, 313, 339, 339, 363, 430, 438, 463, 511, 559, 808, 950, 1017, 1029], "ζ = 1": [66, 84, 107, 158, 204, 233, 242, 252, 284, 291, 311, 326, 409, 450, 499, 507, 640, 706, 1000, 1018, 1039]}, "(0, 0, ζ)": {"ζ = 0": [0, 0, 0, 156, 183, 202, 219, 268, 289, 296, 338, 353, 357, 442, 480, 503, 535, 707, 839, 1035, 1102], "ζ = 1/8*": [-6, 28, 35, 156, 179, 197, 221, 265, 287, 296, 335, 352, 365, 436, 480, 503, 534, 707, 836, 1043, 1103], "ζ = 1/4*": [38, 54, 66, 156, 157, 196, 225, 259, 283, 293, 332, 346, 379, 424, 478, 502, 532, 705, 829, 1060, 1103], "ζ = 3/8*": [74, 78, 87, 133, 158, 193, 228, 254, 283, 289, 330, 338, 389, 415, 475, 500, 529, 704, 824, 1077, 1101], "ζ = 1/2": [82, 92, 94, 128, 159, 188, 229, 251, 285, 285, 330, 334, 392, 413, 474, 499, 528, 703, 823, 1085, 1097]}}, "density_of_states": {"bin_width_cm-1": 100, "percent_of_modes": [7, 16, 17, 17, 14, 8, 2, 3, 5, 1, 10, 0]}, "mean_frequency_cm-1": 425, "mean_frequency_by_element_cm-1": {"V": 372, "O": 446}, "debye_temperature_of_the_mean_frequency_K": 814, "widest_gap_cm-1": 0, "zero_point_energy_meV_per_atom": 79.0, "vibrational_free_energy_meV_per_atom": {"50 K": 79, "100 K": 77, "200 K": 69, "298 K": 54, "600 K": -25, "1000 K": -184}, "vibrational_entropy_J_per_K_mol_atoms": {"50 K": 1.1, "100 K": 4.2, "200 K": 11.5, "298 K": 17.8, "600 K": 32.0, "1000 K": 43.8}, "isochoric_heat_capacity_J_per_K_mol_atoms": {"50 K": 2.5, "100 K": 7.1, "200 K": 13.9, "298 K": 17.7, "600 K": 22.3, "1000 K": 23.9}, "isochoric_specific_heat_at_298_K_J_per_g_K": 0.681, "mean_on_site_force_constant_N_per_m": {"V": 626, "O": 268}, "rms_displacement_along_one_axis_at_298_K_Å": null, "rms_displacement_along_one_axis_at_0_K_Å": null, "rms_displacement_by_axis_at_298_K_Å": null}, "measured": ["Measured on V2O5 (Pmmn): heat capacity 130.6 J/(mol K) (298.15 K).", "Measured on V2O5 (shcherbinaite, Pmmn): heat capacity 127.74 J/(mol K) (298 K).", "Measured on V2O5 (Pmmn): highest zone-centre phonon 992 cm⁻¹ (Raman spectroscopy).", "Measured on V2O5 (layered V2O5 (PDF 41-1426), Pmmn): highest zone-centre phonon 996 cm⁻¹ (powder, operando Raman spectroscopy).", "Measured on V2O5 (Pmmn): standard entropy 131 J/(mol K) (298 K).", "Measured on V2O5 (Pmmn): standard entropy 31.3 cal/(mol K), or 18.7 J/(K·mol of atoms) (298.15 K).", "Measured on V2O5 (Pmmn): standard entropy 130.5 J/(mol K) (298 K)."], "ground_state": {"method": "r²SCAN+rVV10", "program": "dft", "energy_above_hull_meV_per_atom": 15, "magnetic_order": "none"}, "notes_on_the_results": {"notes": ["No mode is imaginary at the wavevectors that were calculated. Between them the interpolation dips to 30i cm⁻¹ in a few modes, which is probably its own error. Calculated directly at q = (1/3, 0, −1/6), where it gave 27i, the lowest mode is 39 cm⁻¹. At its other dips, calculated directly, the lowest mode is 28 cm⁻¹ at q = (1/4, 0, 1/8).", "The zone's boundary is listed only where a wave doubles the cell. The softest mode there has 62% of its kinetic energy on V and 38% on O, and moves the atoms mostly along b. O moves furthest.", "The spectrum has no gap wider than 6 cm⁻¹.", "The displacements are unsettled and may be far off, and the sums at 50 to 200 K are less sure than the rest, since they rest on the longest waves, which the interpolation makes too soft.", "The dispersion's lines are in the reciprocal axes of the conventional cell, and run from Γ up to the wave that doubles the primitive cell. A point with * is interpolated, which is least sure for the lowest branches, and can make a real mode imaginary. At ζ = 0 the longitudinal modes have their shift for that direction. Here the interpolation may well make the lowest modes too soft.", "The remaining notes are on the crystal's structure and ground state.", "The crystal's relaxation began in space group P-1 with 14 atoms in the primitive cell, and ended within 0.03 Å of the higher symmetry of space group C2/m.", "The crystal lies 15 meV per atom above another structure of this formula, one from our own calculations in space group P4/n."]}, "run_times": {"this_property": ["r²SCAN+rVV10 single point, 19 runs (7 atoms): from 10 s (288 k-points) to 21 s (320 k-points) on 4 vCPUs (AMD EPYC), summing to 4.2 min.", "r²SCAN+rVV10 single point, 132 runs: from 7 s (14 atoms, 144 k-points) to 65 s (56 atoms, 40 k-points) on 16 vCPUs (AMD EPYC), summing to 47 min.", "r²SCAN DFPT permittivity and Born charges with their ground state (7 atoms, 200 k-points, further k-points of its own for the field's response): 8 s on 16 vCPUs (AMD EPYC).", "phonopy, phonon spectrum and thermal properties from given force constants (7 atoms): 3 s on 4 vCPUs (Intel Xeon).", "phonopy, phonon density of states from given force constants (7 atoms): 2 s on 4 vCPUs (AMD EPYC).", "phonopy, phonon dispersion from given force constants (7 atoms): 2 s on 4 vCPUs (AMD EPYC).", "Together these used 13 vCPU-hours."]}}